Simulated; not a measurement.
{"formula": "Tl6CdI2Br6", "space_group": "Fm-3m", "property": "effective masses", "method": {"name": "r²SCAN+rVV10 without spin–orbit coupling or phonons, as the bare bands' conductivity masses, averaged over each edge's carriers at 300 K", "program": "The DFT code and BoltzTraP2 26.3.1", "known_error": "Without spin–orbit coupling, masses in compounds of Tl, Pb, Bi, Po or At can be far off, and in our tests on two lead chalcogenides were about four times the measured ones or more."}, "notes": ["The distance to the next band is the least at one k-point, among the states within 0.1 eV of the edge.", "Spin–orbit coupling on its heavy atoms can change the masses markedly.", "Spin–orbit coupling splits a degenerate valence top, and in our tests on nine cubic crystals made the holes' density-of-states mass 1.8 times lighter.", "The remaining notes are on the crystal's structure and ground state.", "Without spin–orbit coupling, the gap in r²SCAN+rVV10 of a halide of Tl or Pb is typically about 10% too narrow.", "With spin–orbit coupling a gap in r²SCAN+rVV10 is usually too narrow, so it needn't be nearer the real one than the gap without."], "values": {"electron_mass_mₑ": 0.58, "electron_density_of_states_mass_mₑ": 1.2, "effective_density_of_conduction_states_at_300_K_per_cm3": 3.4e+19, "conduction_bottom_at": "Γ", "distance_to_the_next_conduction_band_eV": 0.0, "hole_mass_mₑ": 0.52, "hole_density_of_states_mass_mₑ": 1.3, "effective_density_of_valence_states_at_300_K_per_cm3": 3.9e+19, "valence_top_at": "Γ", "distance_to_the_next_valence_band_eV": 0.0}, "structure": {"cell": {"a": 13.351}, "sites": [["Tl", "24d", 0, 0.25, 0.25], ["Cd", "4a", 0, 0, 0], ["I", "8c", 0.25, 0.25, 0.25], ["Br", "24e", 0.2115, 0, 0]], "relaxed_in": "r²SCAN+rVV10", "starting_structure": "a calculated one, made by putting other elements into a structure from the Materials Project or the Crystallography Open Database and relaxing it with the learned potential PET-OMat"}, "ground_state": {"method": "r²SCAN+rVV10", "program": "dft", "energy_above_hull_meV_per_atom": 73, "magnetic_order": "none"}, "notes_on_the_results": {"notes": ["Three bands meet at the conduction bottom, to within 5 meV.", "Three bands meet at the valence top, to within 5 meV."]}, "run_times": {"this_property": ["r²SCAN+rVV10 single point with band energies (15 atoms, 16 k-points, bands at 10 k-points): 26 s on 4 vCPUs (Intel Xeon).", "r²SCAN+rVV10 single point with band energies, 5 runs (15 atoms, 16 k-points): from 15 s (bands at 108 k-points) to 51 s (bands at 320 k-points) on 16 vCPUs, summing to 2.8 min.", "BoltzTraP2, band interpolation and Boltzmann transport (15 atoms, 8 bands, 254 irreducible k-points): 5 s on 4 vCPUs (Intel Xeon).", "Together these used 46 vCPU-minutes."]}}